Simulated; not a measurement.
{"formula": "LiZnPO4", "space_group": "Pna2_1", "property": "electronic permittivity and Born charges", "method": {"name": "HSE06 perturbation theory, with the ions held, on the structure from r²SCAN", "program": "dft", "known_error": "In our tests of HSE06 on 19 crystals without moments, the electronic permittivity was typically 2% from the measured one, and at worst 35% too low."}, "notes": ["The indices and the reflectance, at normal incidence, hold well below the gap and above the vibrations, and the polarisability is by Clausius and Mossotti's relation. A single permittivity is a mean over directions, and the single index and the reflectance follow from the mean electronic permittivity. The principal indices are listed lowest first, and the birefringence is their spread.", "Tensors have x along a and y in the plane of a and b, and a Born tensor is that of the atom at its site's listed position, with a row for each direction of the field. An element's sites are numbered in the structure's order.", "The structure's stability wasn't tested in HSE06.", "The remaining notes are on the crystal's structure and ground state.", "The gap in r²SCAN is typically 20 to 30% too narrow, by our tests."], "structure": {"cell": {"a": 10.007, "b": 4.96, "c": 6.652}, "sites": [["Li", "4a", 0.1546, 0.1848, 0], ["Zn", "4a", 0.1551, 0.1851, 0.5004], ["P", "4a", 0.0935, 0.6833, 0.7502], ["O", "4a", 0.0559, 0.2433, 0.2519], ["O", "4a", 0.1143, 0.3749, 0.7492], ["O", "4a", 0.1594, 0.7988, 0.5588], ["O", "4a", 0.1603, 0.8003, 0.94]], "relaxed_in": "r²SCAN", "starting_structure": "a calculated one from the Materials Project"}, "values": {"electronic_permittivity": 2.51, "refractive_index": 1.58, "principal_refractive_indices": [1.578, 1.586, 1.588], "birefringence": 0.01, "reflectance_below_the_gap": 0.051, "electronic_polarisability_Å3_per_formula_unit": 6.59, "electronic_permittivity_tensor": [[2.52, 0, 0], [0, 2.52, 0], [0, 0, 2.49]], "born_charges_e": [{"site": "Li", "mean": 1.07, "tensor": [[1.06, 0.01, -0.06], [0.01, 1.08, -0.03], [0.03, 0.05, 1.08]]}, {"site": "Zn", "mean": 2.13, "tensor": [[2.12, 0.06, 0.16], [-0.09, 2.16, 0.12], [-0.13, -0.18, 2.1]]}, {"site": "P", "mean": 3.31, "tensor": [[3.4, -0.04, 0.33], [0.06, 3.35, -0.37], [-0.34, 0.38, 3.17]]}, {"site": "O1", "mean": -1.63, "tensor": [[-2.38, 0.29, -0.16], [0.25, -1.06, 0], [-0.33, 0.13, -1.45]]}, {"site": "O2", "mean": -1.63, "tensor": [[-1.05, 0.2, 0], [0.19, -2.37, -0.15], [0.11, -0.33, -1.47]]}, {"site": "O3", "mean": -1.63, "tensor": [[-1.37, -0.12, 0.27], [-0.21, -1.78, 0.57], [0.48, 0.46, -1.73]]}, {"site": "O4", "mean": -1.62, "tensor": [[-1.79, -0.07, -0.59], [-0.1, -1.37, -0.23], [-0.53, -0.36, -1.71]]}]}, "ground_state": {"method": "r²SCAN", "program": "dft", "energy_above_hull_meV_per_atom": 0, "magnetic_order": "none"}, "run_times": {"this_property": ["HSE06 single point (28 atoms, 8 k-points): 30 s on 16 vCPUs (Intel Xeon).", "HSE06 DFPT permittivity and Born charges with their ground state (28 atoms, 8 k-points, further k-points of its own for the field's response): 85 s on 16 vCPUs (Intel Xeon).", "Together these used 31 vCPU-minutes."]}}